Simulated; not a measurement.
{"property": "binding of a point defect to a dislocation", "host": "BAs", "host_structure": "zinc-blende", "dislocation": "30° Shockley partial", "burgers_vector": "1/6⟨112⟩, 1.95 Å long", "line": "⟨110⟩", "glide_plane": "{111}", "core": "As core", "form": "glide set, with its core atoms paired along the line", "defect": "Te in place of As", "series": ["Substitutes for As, and its vacancy, at the 30° Shockley partial (As core) in BAs, by defect", "Te in place of As at the dislocations of BAs, by dislocation"], "definition": "The defect's energy in the perfect crystal less that at its best place found at the core, each over the same cell without it, so that a positive value means attraction. The defect is defined by the atoms added and removed, and may take any shape. The main value has the Fermi level at the middle of each method's own gap, and on each side the charge that HSE06 makes stable there, among those found. The cores' own bands keep their filling.", "cell": "A periodic cell of 576 atoms, 13.5 Å long along the line, has two straight dislocations of opposite sign, joined by a ribbon of intrinsic stacking fault. Each lies 16 Å from the nearest other, and the cell was strained to cancel its mean stress, except along the line. The two cores are chemically unlike, and can carry opposite charges, which shifts each one's electrostatic potential. One dislocation takes the defect.", "method": "Plane-wave PAW DFT in our DFT code, at 0 K, with no vibrations or spin–orbit coupling. Every run has a cutoff of 330 eV (the middle of its fade, and below the program's default for many elements), with our DFT code's larger frozen core for As, and Gaussian smearing of 0.01 eV. r²SCAN relaxed the structures, at its own lattice. The values in HSE06 and a dielectric-dependent r²SCAN hybrid (10.7% exact exchange, which is 1/ε∞ in r²SCAN) are single points on those. Each supercell's energy follows our DFT code's search for lower electronic states, magnetic ones included. The reference is a perfect supercell of 576 atoms with the same length along the line. Forces are under 0.02 eV/Å, at the k-point (¼, ¼, ¼). Charged cells have Kumagai and Oba's correction, with r²SCAN's static permittivity (a mean of 9.4), and the two cells are aligned by the potential at the atoms farthest from the cores. A charge counts only where our own test finds its carriers bound to the defect, and not spread through the cell or along a core. A carrier that only a hybrid's own relaxation would trap is missed.", "search": "At the core the learned potential PET-MAD made 62 relaxations, from unlike sites and from random leaps. At each charge of the main search another learned potential relaxed 40 starts. DFT relaxed 21 structures: the lowest of those and some sites picked for their strain or bonding, and at other charges its own lowest and some with a bond opened. The perfect crystal was searched likewise, with 3 in DFT.", "known_errors": "This kind of calculation missed its small check against measurements. In Si, r²SCAN binds neutral O 44% and neutral B 90% more strongly than measured, and neutral Au 53% more weakly, though measurements average over sites. A weaker check of sites, mostly against images of nitride alloys, passed with 9 of 10: in eight cases in GaN, AlN and diamond (four from one experiment) r²SCAN puts the solute on the observed side of the core, as its size alone would, and in GaN it picks the dislocation that gathers more Al, but not the one that gathers more Mg. Binding energies in other hosts, and the charge levels, are unchecked. In 15 repeats, a cell with 1.8 times the atoms changed r²SCAN's binding by 0.025 eV (3%) on average, and by up to 0.08 eV (20%) for a charged dopant in GaAs. In 5, a longer line changed it by 0.016 eV (1%) on average. In 29 random cases, two searches from different seeds, one twice as wide and neither with exchanges of atoms, gave main values within 0.05 eV in 25. For a vacancy and an interstitial in SiC they differed by 0.6 and 0.7 eV (19 and 66%). In 6 cases the energy at some charge differed by over 0.1 eV, so the other charges and the levels are less sure. On 67 bindings in 14 semiconductors, r²SCAN in VASP differed by 0.024 eV (2%) on average, and at most by 0.18 eV (43%), for Cu in InP. That leaves out five in which VASP ended in another spin state, and those in which it gave no value. In 58 tests of r²SCAN, PBEsol and RPBE on small cells, these settings gave forces within 0.5% of those at 600 eV with the default cores.", "doubts": ["A charged defect's binding here includes the electrostatic potential of a charged line, which depends on the distance to the other core, and in a real crystal on its screening.", "Some of these results are doubtful; see the notes after them."], "charge": {"at_the_core": -1, "in_the_perfect_crystal": 1}, "binding_energy_eV": {"r²SCAN": 0.96, "HSE06": 0.78, "dielectric-dependent r²SCAN hybrid": 0.93}, "agreement": "All find attraction. They span 0.18 eV, or 20% of their mean size.", "by_charge": {"+1": {"r²SCAN at the core": "4 B at 2.24–2.31 Å, 0.0 μB", "r²SCAN in the perfect crystal": "4 B at 2.22 Å, 0.0 μB", "binding_eV": {"r²SCAN": 0.11, "HSE06": 0.08}}, "0": {"r²SCAN at the core": "leaves holes in a band", "r²SCAN in the perfect crystal": "leaves electrons in a band"}, "−1": {"r²SCAN at the core": "3 B at 2.17–2.20 Å, 0.0 μB", "r²SCAN in the perfect crystal": "leaves electrons in a band"}, "−3": {"r²SCAN at the core": "leaves electrons in a band", "r²SCAN in the perfect crystal": "not calculated"}}, "charge_levels": {"about": "Transitions between the charges that count, in eV above the perfect crystal's valence edge, so with no shallow, hydrogen-like ones. HSE06 has only the charges that r²SCAN makes stable, or nearly so, in or near its gap, at the core or in the crystal. The core's are given only within the window in which the clean core stays neutral, as judged by the clean array's bands and by opening a bond to trap two carriers.", "r²SCAN": {"crystal's_gap": 1.4, "in_the_perfect_crystal": "none found", "window": [0.11, 0.7], "at_the_core": {"+1/−1": 0.28}, "binding_eV_with_the_Fermi_level_at_the_window's_ends": [0.11, 0.96]}, "HSE06": {"crystal's_gap": 1.84, "in_the_perfect_crystal": "none found", "window": [0.12, 1.16], "at_the_core": {"+1/−1": 0.57}, "binding_eV_with_the_Fermi_level_at_the_window's_ends": [0.08, 1.26]}}, "by_place": {"about": "r²SCAN's binding at each unlike place that it relaxed, with the charge +1 there and in the perfect crystal.", "columns": ["x from the core's middle (Å)", "y", "the clean site's volume (% over the crystal's)", "nearest atoms", "binding (eV)"], "rows": [[-1.6, 2.1, 6.6, "4 B at 2.24–2.31 Å", 0.11], [-1.6, 2.1, 5.8, "4 B at 2.23–2.33 Å", 0.09], [1.5, 2.1, 4.8, "4 B at 2.18–2.35 Å", 0.03], [-9.4, 7.7, 0.0, "4 B at 2.22–2.23 Å", 0.03, "between the dislocations"], [-0.1, -0.8, 12.2, "3 B at 2.16–2.21 Å", -0.32], [-0.1, -0.8, 12.8, "3 B at 2.17–2.20 Å", -0.33], [0.9, -3.6, -4.6, "4 B at 2.17–2.22 Å", -0.47]]}, "structures_in_r²SCAN": {"about": "Of the main states. Atoms are given in Å from the guest, with z along the line, and at the core y normal to {111}. The crystal's nearest neighbours are 2.07 Å apart. A Löwdin charge depends on its basis, and suits only a comparison of the two places.", "clean_core": {"period_ang": 6.77, "in_6.77_ang_of_line": {"rings_of_3_4_5_or_7_atoms": {"5": 3}, "atoms_without_their_four_usual_neighbours": {"As bonded to 1 As and 3 B": 2}}, "shortest_and_longest_bonds_ang": {"B–As": [2.01, 2.19], "As–As": [2.6, 2.6]}, "least_and_greatest_bond_angle_deg": [93, 125]}, "at_the_core": {"ang_from_the_core's_middle": 0.8, "side": "the extra half-plane's (compressed)", "clean_site's_Voronoi_volume_percent_over_the_crystal's": 12.2, "clean_site's_neighbours": {"As": 1, "B": 3}, "electron's_potential_energy_at_the_clean_site_over_the_far_atoms'_eV": -0.56, "nearest_atoms": "3 B at 2.17–2.20 Å", "ang_off_its_site": 0.07, "host_atoms_that_moved_over_0.3_bonds": 2, "Lowdin_charge_e": 0.71, "moment_added_to_the_cell_muB": 0.0, "charge_correction_eV": 0.1, "atoms": ["Te 0.00 0.00 0.00", "B -1.97 0.89 -0.06", "B -0.01 -2.16 -0.38", "B 1.89 0.87 -0.72", "As 2.82 0.13 1.06", "As 0.96 -2.74 1.31", "As -2.84 0.14 1.64", "As -2.80 0.14 -1.79", "As -1.57 2.93 0.27", "As -1.96 -2.71 -0.25", "B 1.76 0.80 2.75", "As -0.01 -0.06 3.42", "As 1.58 2.89 -1.02", "As 0.95 -2.70 -2.13", "B 0.50 3.52 0.59", "B 2.86 -1.95 1.13", "B -0.02 -2.06 3.04", "As 2.79 0.13 -2.38"]}, "in_the_perfect_crystal": {"nearest_atoms": "4 B at 2.22 Å", "ang_off_its_site": 0.0, "host_atoms_that_moved_over_0.3_bonds": 0, "Lowdin_charge_e": 1.11, "moment_added_to_the_cell_muB": 0.0, "charge_correction_eV": 0.09, "atoms": ["Te 0.00 0.00 0.00", "B -1.05 0.74 -1.81", "B -1.05 0.74 1.81", "B 2.10 0.74 0.00", "B 0.00 -2.22 0.00", "As 0.00 0.00 -3.42", "As 0.00 0.00 3.42", "As -0.99 2.80 -1.71", "As 2.97 0.00 -1.71", "As -0.99 2.80 1.71", "As -2.97 0.00 -1.71", "As 2.97 0.00 1.72", "As 0.99 -2.80 -1.71", "As -2.97 0.00 1.71", "As 1.98 2.80 0.00", "As 0.99 -2.80 1.72", "As -1.98 -2.80 0.00"]}}, "notes_on_the_results": {"doubts": ["Atoms over two bonds from the defect moved by up to 0.7 Å, so the core has shifted or been rebuilt, and the value holds for one defect in each 14 Å of line.", "In r²SCAN the clean cell would itself take up charge at that Fermi level, so the neutral line isn't the true reference there."]}, "run_times": ["r²SCAN relaxation of the host alone in the dipole's cell, with a search for lower electronic states, in our DFT code (576 atoms): 33 s on one H100.", "a search of a defect's sites and shapes, with the learned potential PET-MAD, 2 runs (576 atoms): 314 to 368 s each on 16 vCPUs (AMD EPYC 9755).", "r²SCAN relaxation of the defect in the dipole's cell, with a search for lower electronic states, in our DFT code, 21 runs (576 atoms): 22 to 61 s each on one H100.", "relaxations with a learned potential, and not DFT, 7 runs (576 atoms): 5 to 13 s each on one shared H100.", "r²SCAN relaxation of the host after the guest has left, in the dipole's cell, with a search for lower electronic states, in our DFT code (576 atoms): 36 s on one H100.", "HSE06 single point of the defect in the dipole's cell, with a search for lower electronic states, in our DFT code, 2 runs (576 atoms): 39 to 41 s each on one H100.", "HSE06 single point of the host alone in the dipole's cell, with a search for lower electronic states, in our DFT code (576 atoms): 39 s on one H100.", "r²SCAN relaxation of carriers that the clean core traps, in the dipole's cell, with a search for lower electronic states, in our DFT code, 2 runs (576 atoms): 25 to 28 s each on one H100.", "HSE06 single point of carriers that the clean core traps, in the dipole's cell, with a search for lower electronic states, in our DFT code (576 atoms): 38 s on one H100.", "dielectric-dependent r²SCAN hybrid single point of the defect in the dipole's cell, with a search for lower electronic states, in our DFT code (576 atoms): 52 s on one H100.", "dielectric-dependent r²SCAN hybrid single point of the host alone in the dipole's cell, with a search for lower electronic states, in our DFT code (576 atoms): 48 s on one H100.", "r²SCAN relaxation of the host alone in the perfect supercell, with a search for lower electronic states, in our DFT code (576 atoms): 20 s on one H100.", "r²SCAN relaxation of the defect in the perfect supercell, with a search for lower electronic states, in our DFT code, 3 runs (576 atoms): 25 to 30 s each on one H100.", "HSE06 single point of the defect in the perfect supercell, with a search for lower electronic states, in our DFT code (576 atoms): 50 s on one H100.", "HSE06 single point of the host alone in the perfect supercell, with a search for lower electronic states, in our DFT code (576 atoms): 38 s on one H100.", "dielectric-dependent r²SCAN hybrid single point of the defect in the perfect supercell, with a search for lower electronic states, in our DFT code (576 atoms): 47 s on one H100.", "dielectric-dependent r²SCAN hybrid single point of the host alone in the perfect supercell, with a search for lower electronic states, in our DFT code (576 atoms): 47 s on one H100."]}